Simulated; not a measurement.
{"formula": "Bi2Si2O7", "space_group": "C2/m", "property": "refractive index and optical absorption", "method": {"name": "r²SCAN by independent particles, moved to HSE06's gap, without excitons, local fields, phonons or spin–orbit coupling", "program": "dft", "known_error": "In our tests on 54 crystals with direct gaps over 1.2 eV, it missed the refractive index measured below the gap by 3% on average, while Abbe numbers were about a quarter too high, and absorption near the edge was often only half the measured."}, "notes": ["If p, d or f levels of Bi form a band edge, spin–orbit coupling mixes them, which can brighten a weak or forbidden transition, though not one that parity forbids, and can shrink the spread between polarisations.", "The onsets share the error of HSE06's gap. In our tests on 56 compounds of Tl, Pb or Bi, HSE06 without spin–orbit coupling missed the measured gap by 0.5 eV on average, and was usually too wide.", "Coordinates of k are in the reciprocal axes of the conventional cell.", "The remaining notes are on the crystal's structure and ground state.", "With spin–orbit coupling a gap in r²SCAN is usually too narrow, so it needn't be nearer the real one than the gap without."], "caution": "Some of these results are doubtful; see the notes after them.", "values": {"refractive_index_at_long_wavelengths": 1.98, "electronic_permittivity": 3.91, "refractive_index_at_589_nm": 2.02, "refractive_index_at_589_nm_by_polarisation": {"at 5° from c": 1.97, "along b": 2.03, "nearly perpendicular to the bc plane": 2.06}, "birefringence_at_long_wavelengths": 0.088, "birefringence_at_589_nm": 0.092, "abbe_number": 29, "onset_of_direct_absorption_at_1_per_μm_eV": 4.82, "onset_above_band_gap_eV": 1.34, "onset_of_direct_absorption_at_10_per_μm_eV": 5.13, "direct_absorption_at_589_nm_per_μm": 0, "efficiency_of_an_ideal_solar_cell_0.5_μm_thick_by_direct_absorption_percent": 0.1}, "structure": {"cell": {"a": 7.093, "b": 9.271, "c": 4.714, "beta": 99.98}, "sites": [["Bi", "4g", 0, 0.3061, 0], ["Si", "4i", 0.2185, 0, 0.4286], ["O", "2c", 0, 0, 0.5], ["O", "4i", 0.3691, 0, 0.7356], ["O", "8j", 0.2504, 0.1456, 0.2511]], "relaxed_in": "r²SCAN", "starting_structure": "a calculated one, made by putting other elements into a structure from the Materials Project or the Crystallography Open Database and relaxing it with the learned potential PET-OMat"}, "ground_state": {"method": "r²SCAN", "program": "dft", "energy_above_hull_meV_per_atom": 53, "magnetic_order": "none"}, "notes_on_the_results": {"notes": ["Every transition is moved up by 0.74 eV, which makes the least direct gap 3.54 eV, as in HSE06. The band gap in HSE06 is 3.48 eV, and without phonons nothing is absorbed between the two.", "The transition across r²SCAN's least direct gap, at the zone-boundary point k = (0, 0, 0.5), is forbidden or nearly so: its Kane energy 2|p|²/m is under 0.01 eV. The first transition at that point whose mean Kane energy is 1 eV or more lies 1.38 eV higher.", "Direct absorption that is under 1 per μm, but can still matter in a thick piece, begins at the least direct gap of 3.54 eV.", "Some polarisation reaches 1 per μm at 4.65 eV, and at 5.01 eV all of them do, a spread of 0.36 eV.", "Up to 11 eV, the mean ε₂, smoothed, has peaks of 4.4 at 6.2 eV and 5.3 at 7.3 eV.", "Spin–orbit coupling, which is left out, narrows the least direct gap by 0.49 eV, and may move the onsets by as much. A solar cell's efficiency could be far from this one.", "The remaining notes are on the crystal's structure and ground state.", "Without spin–orbit coupling, a wide gap in r²SCAN of an oxide of Bi is typically within about 10% of the measured edge of absorption."]}, "run_times": {"this_property": ["HSE06 single point with band energies (11 atoms, 75 k-points, bands at 2 k-points): 57 s on 16 vCPUs (AMD EPYC).", "r²SCAN single point with independent-particle optics, 2 runs (11 atoms, 120 k-points): 16 s (1 k-point for the optics, 18 empty bands) and 3.5 min (34 empty bands) on 4 vCPUs (AMD EPYC).", "Together these used 30 vCPU-minutes."]}}